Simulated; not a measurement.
{"formula": "LaHfTa3O11", "space_group": "C2", "property": "relaxed structure and formation energy", "method": {"name": "r²SCAN", "program": "dft", "known_error": "On oxides and halides in our tests, it missed measured formation enthalpies by 0.07 eV per atom and volumes by 1% on average. Its competing phases and elements may have used any of our builds. Put on one zero, their energies agreed within 0.13 meV per atom in nine of ten, but about one magnetic run in fifty ended in another state."}, "notes": ["A learned potential took the relaxation's first steps, and DFT finished it. No distortion of lower symmetry was looked for, except any that an order of spins or orbitals brings, so the crystal may be unstable against one.", "The values with spin–orbit coupling rest on a further run, with no atom moved. All the others leave it out.", "The hull is built from a list of measured and predicted phases of these elements, in the same method. Most of those were relaxed by a learned potential and then loosely by DFT, which in a few left the potential's cell as it was.", "In our tests the cohesive energies of 22 transition metals missed by 0.4 eV per atom on average, and a compound carries its elements' errors in proportion.", "A label such as La1 counts that element's sites, in the structure's order.", "Our list of phases has no other structure of this formula, so none was compared.", "In a wide-gap oxide of Ti, V, Nb, Ta, Mo or W, the gap in r²SCAN is typically 0 to 15% below the measured edge of absorption, by our tests.", "With spin–orbit coupling a gap in r²SCAN is usually too narrow, so it needn't be nearer the real one than the gap without."], "caution": "Some of these results are doubtful; see the notes after them.", "values": {"formation_energy_eV_per_atom": -3.411, "energy_above_hull_meV_per_atom": 0, "cohesive_energy_eV_per_atom": 7.5, "band_gap_eV": 3.9, "gap_is_direct": false, "least_direct_gap_eV": 4.02, "density_g_per_cm3": 8.08, "volume_Å3_per_atom": 13.31, "magnetic_order": "none", "formation_energy_with_spin_orbit_eV_per_atom": -3.408, "band_gap_with_spin_orbit_eV": 3.77, "least_direct_gap_with_spin_orbit_eV": 3.94, "dimensions_of_bonding": 3, "is_polar": true, "nearest_neighbours_Å": {"Ta–O": 1.93, "Hf–O": 2.05, "La–O": 2.44}, "neighbours": {"La1 and La2": "8 O at 2.44 to 2.61 Å", "Hf": "7 O (6 at 2.05 to 2.10 and 1 at 2.51 Å) [distorted HfO₇ pentagonal bipyramid]", "Ta1 and Ta2": "6 O at 1.93 to 2.03 Å [TaO₆ octahedron, angles 81 to 100°]", "Ta3 and Ta4": "7 O (6 at 1.94 to 2.08 and 1 at 2.42 to 2.43 Å) [distorted TaO₇ pentagonal bipyramid]", "O1 and O2": "2 Ta at 2.06 to 2.08 Å, 1 Hf at 2.10 Å and 1 La at 2.61 Å", "O3, O4, O7 and O11": "2 Ta at 1.97 to 2.03 Å (138 to 139° apart) and 1 La at 2.50 to 2.54 Å", "O5": "2 Ta at 2.00 and 2.01 Å (157° apart) and 1 Hf at 2.51 Å", "O6 and O9": "2 Ta (1 at 1.94 to 1.95 and 1 at 2.42 to 2.43 Å) and 1 Hf at 2.05 to 2.07 Å", "O8 and O10": "1 Ta at 1.93 to 1.96 Å, 1 Hf at 2.07 to 2.08 Å (Ta–O–Hf 134 to 135°) and 1 La at 2.44 to 2.47 Å"}, "shortest_distances_of_other_pairs_Å": {"Hf–Ta": 3.48, "Ta–Ta": 3.48, "La–Ta": 3.6, "La–Hf": 3.69}, "lowest_mixture_of_other_formulas": [{"formula": "LaTa3O9", "space_group": "P2_1/m", "share_of_atoms": 0.812, "formation_energy_eV_per_atom": -3.315, "structure_is_by_analogy": true}, {"formula": "HfO2", "space_group": "P2_1/c", "share_of_atoms": 0.188, "formation_energy_eV_per_atom": -3.802, "structure_is_from": "the Materials Project"}], "energy_above_that_mixture_meV_per_atom": -5}, "structure": {"cell": {"a": 6.284, "b": 10.859, "c": 12.485, "beta": 90.17}, "sites": [["La", "2a", 0, 0, 0], ["La", "2b", 0, 0.3344, 0.5], ["Hf", "4c", 0.1782, 0.8478, 0.2487], ["Ta", "2a", 0, 0.3342, 0], ["Ta", "2b", 0, 0.9966, 0.5], ["Ta", "4c", 0.1387, 0.1697, 0.2516], ["Ta", "4c", 0.18, 0.4897, 0.2495], ["O", "4c", 0.0008, 0.3354, 0.2909], ["O", "4c", 0.0031, 0.0033, 0.7908], ["O", "4c", 0.091, 0.1979, 0.0951], ["O", "4c", 0.0943, 0.1384, 0.4057], ["O", "4c", 0.123, 0.5479, 0.7495], ["O", "4c", 0.137, 0.7933, 0.7511], ["O", "4c", 0.1526, 0.4535, 0.0952], ["O", "4c", 0.1577, 0.8825, 0.4124], ["O", "4c", 0.2515, 0.6635, 0.2509], ["O", "4c", 0.2415, 0.8549, 0.0862], ["O", "4c", 0.2452, 0.4818, 0.4051]], "relaxed_in": "r²SCAN", "before_relaxation": {"source": "a guess, made by putting other elements into another crystal's structure, and relaxing or resizing it with learned potentials", "space_group": "C2", "cell": {"a": 6.323, "b": 10.859, "c": 12.464, "beta": 90.21}, "sites": [["La", "2a", 0, 0, 0], ["La", "2b", 0, 0.3344, 0.5], ["Hf", "4c", 0.18, 0.85, 0.2488], ["Ta", "2a", 0, 0.3349, 0], ["Ta", "2b", 0, 0.9967, 0.5], ["Ta", "4c", 0.1456, 0.1701, 0.2512], ["Ta", "4c", 0.1784, 0.4922, 0.2498], ["O", "4c", 0.0016, 0.3347, 0.2896], ["O", "4c", 0.0057, 0.0039, 0.7897], ["O", "4c", 0.0878, 0.1974, 0.0956], ["O", "4c", 0.0916, 0.1387, 0.4051], ["O", "4c", 0.1273, 0.5445, 0.7495], ["O", "4c", 0.1327, 0.7896, 0.7515], ["O", "4c", 0.1533, 0.4529, 0.0955], ["O", "4c", 0.1584, 0.8832, 0.4129], ["O", "4c", 0.2376, 0.6637, 0.2511], ["O", "4c", 0.2428, 0.8559, 0.0859], ["O", "4c", 0.2465, 0.4801, 0.4046]]}}, "notes_on_the_results": {"notes": ["Through its 8 O, each La shares edges with 2 Hf and 7 Ta. Through its 7 O, Hf shares edges with 2 La and 4 Ta, and corners with 4 Ta. Through their 6 O, Ta1 and Ta2 each share edges with 3 La, and corners with 2 Hf and 4 Ta (Ta–O–Ta 138 to 139°). Through their 7 O, Ta3 and Ta4 each share edges with 2 La, 2 Hf and 2 Ta, and corners with 1 Hf and 3 Ta.", "The formation energy is relative to double hcp La, hcp Hf, bcc Ta and O₂ molecules.", "The relaxed crystal is itself among the listed phases, one built by analogy with a form of LaZrTa₃O₁₁.", "No moments survive from a start with parallel spins.", "The band gap is indirect, from the zone-boundary point k = (0, 0, 0.5) to a point near k = (0.35, 0.96, −0.16). The least direct gap lies at a point near k = (0.03, 0, −0.35). Here k is in the reciprocal axes of the conventional cell.", "Its band edges weren't searched for again with spin–orbit coupling, so its gap with that may be too wide."]}, "run_times": {"relaxation_and_ground_state": ["The learned potential PET-MAD, first guess at the structure, which DFT may not use (32 atoms): 20 s on 4 vCPUs (AMD EPYC).", "r²SCAN single point, 2 runs (32 atoms): 16 s (24 k-points, spin-polarised) and 26 s (108 k-points) on 16 vCPUs (AMD EPYC).", "r²SCAN single point (32 atoms, 16 k-points): 17 s on 4 vCPUs (AMD EPYC).", "r²SCAN relaxation (32 atoms, 24 k-points, 7 steps): 24 s on 16 vCPUs (AMD EPYC).", "r²SCAN single point with band energies, 3 runs (32 atoms, 24 k-points): from 18 s (bands at 25 k-points) to 26 s (bands at 51 k-points) on 16 vCPUs (AMD EPYC), summing to 65 s.", "r²SCAN+SOC single point with band energies (32 atoms, 16 k-points, bands at 12 k-points): 38 s on 16 vCPUs (AMD EPYC).", "Together these used 48 vCPU-minutes."]}}